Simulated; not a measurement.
{"formula": "In4Ti3Br12", "space_group": "Cm", "property": "surface energy and band edges", "of": {"face": "(2 0 -1)", "terminations": ["In, with Br at 0.22 Å beneath it as cut", "InBr, with 2 Br at 0.56 Å beneath it as cut"]}, "method": {"name": "r²SCAN+U+rVV10 (U = 1.4 eV on Ti) on a slab", "program": "dft"}, "notes": ["The slab's two sides differ, so its energy and stress are their means, and any pair of numbers is in the order of the terminations.", "With a U, the d or f electrons at a face may have several states, and no other was sought.", "The slab is bare and stoichiometric. A learned potential (PET-OMat) chose its cut.", "The remaining notes are on the crystal's structure and ground state.", "In our tests on five chlorides and bromides, the gap in r²SCAN with a U was up to 1.5 eV too narrow.", "r²SCAN+U+rVV10 can choose the wrong magnetic order, or give one to a crystal that really has none.", "With a U, an order of the d orbitals can distort a crystal far more than it really does."], "caution": "Some of these results are doubtful; see the notes after them.", "structure": {"cell": {"a": 12.755, "b": 7.373, "c": 13.015, "beta": 107.67}, "sites": [["In", "2a", 0, 0, 0], ["In", "2a", 0.1678, 0, 0.592], ["In", "2a", 0.3661, 0, 0.2168], ["In", "2a", 0.5978, 0, 0.8242], ["Ti", "2a", 0.6683, 0, 0.1543], ["Ti", "2a", 0.7545, 0, 0.4025], ["Ti", "2a", 0.8483, 0, 0.6638], ["Br", "2a", 0.0516, 0, 0.7786], ["Br", "2a", 0.4691, 0, 0.0314], ["Br", "2a", 0.6409, 0, 0.5419], ["Br", "2a", 0.8754, 0, 0.2713], ["Br", "4b", 0.128, 0.2511, 0.2809], ["Br", "4b", 0.2121, 0.2516, 0.0292], ["Br", "4b", 0.3056, 0.252, 0.7807], ["Br", "4b", 0.3851, 0.2557, 0.5334]], "relaxed_in": "r²SCAN+U+rVV10 (U = 1.4 eV on Ti)", "starting_structure": "a calculated one from the Materials Cloud three-dimensional crystals database, as copied in the data set Massive Atomic Diversity", "slab": {"atoms": 114, "thickness_A": 18.8, "surface_cell": {"a": 7.37, "b": 25.27, "gamma": 90.0}}}, "values": {"mean_surface_energy_J_per_m2": null, "ionisation_energy_eV": null, "electron_affinity_eV": null}, "ground_state": {"method": "r²SCAN+U+rVV10", "program": "dft", "energy_above_hull_meV_per_atom": 3, "magnetic_order": "antiferromagnetic", "kind_of_order_is_decided_in_this_method": false}, "notes_on_the_results": {"notes": ["Those differ slightly, which adds to the error of any difference between the runs, and can by itself fail a check.", "As cut, the slab has an electric field inside, from a polar cut or from charge that passes between its sides, and it wasn't relaxed. Another termination of this face needn't have one. Such a field tilts a slab's levels, and makes its energy depend on its thickness. So its figures are unreliable, and none is given as a value.", "The cut breaks 4.3 In–Br (3.08 to 3.41 Å) bonds per nm², besides 2.1 In–Br (3.68 Å) contacts, for the two new faces together.", "The remaining notes are on the crystal's structure and ground state.", "The crystal's relaxation began in space group R-3m with 19 atoms in the primitive cell, and didn't keep that symmetry.", "The magnetic order is undecided, since the lowest states are too close to rank with confidence.", "The gap depends on the order: in r²SCAN+U+rVV10 and on the same k-points, another state, with a net moment of 2.0 μB per formula unit, has a gap that is 0.12 eV narrower."], "on_the_method": {"known_error": "None applies, since it gives no value."}}, "run_times": {"this_property": ["The learned potential PET-OMat, first guess at the structure, which DFT may not use (38 atoms): 20 s on 4 vCPUs (AMD EPYC).", "The learned potential PET-OMat, screening and relaxations of candidate slabs, 5 runs: from 2.5 min (at most 96 atoms, 1 face) to 11 min (at most 200 atoms, 7 faces) on 16 vCPUs, summing to 24 min.", "r²SCAN+U+rVV10 single point, 5 runs (spin-polarised, cell with vacuum): from 5.6 min (114 atoms, 4 k-points) to 54 min (114 atoms, 24 k-points) on 32 vCPUs (AMD EPYC), summing to 97 min.", "r²SCAN+U+rVV10 single point, 8 runs (spin-polarised): from 19 s (38 atoms, 12 k-points) to 9.7 min (76 atoms, 6 k-points, cell with vacuum) on 16 vCPUs (AMD EPYC), summing to 25 min.", "r²SCAN+U+rVV10 single point, out of memory, 2 runs (114 atoms, spin-polarised, cell with vacuum): 40 s (4 k-points) and 65 s (24 k-points) on 32 vCPUs.", "r²SCAN+U+rVV10 single point, 2 runs (114 atoms, 3 k-points, spin-polarised, cell with vacuum): 24 to 31 min each on 32 vCPUs (AMD EPYC).", "r²SCAN+U+rVV10 single point with band energies (38 atoms, 9 k-points, bands at 1 k-point, spin-polarised): 21 s on 16 vCPUs (AMD EPYC).", "HSE06 single point with band energies (38 atoms, 9 k-points, bands at 2 k-points, spin-polarised): 96 s on 32 vCPUs (AMD EPYC).", "Together these used 96 vCPU-hours.", "These runs were for 8 cuts of its faces together."]}}